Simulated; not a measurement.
{"formula": "BaSr2Pd2", "space_group": "P4/mbm", "property": "plasma frequency and Fermi velocity", "method": {"name": "r²SCAN", "program": "The DFT code and BoltzTraP2 26.3.1", "known_error": "In our tests on 28 metals, its plasma frequencies missed the measured ones by 13% in the median and were mostly too high, most of all in the magnets Fe and FeSn, at 1.7 and 2.6 times the measured."}, "notes": ["BoltzTraP2 interpolated the bands from 441 irreducible k-points. The sums over the Fermi surface are at 300 K, without spin–orbit coupling. The plasma frequency is Drude's, unscreened. All electrons are taken to have one mean free path λ, which isn't calculated. Correlations that make electrons heavier are left out."], "structure": {"cell": {"a": 8.268, "c": 4.585}, "sites": [["Ba", "2a", 0, 0, 0], ["Sr", "4h", 0.1589, 0.6589, 0.5], ["Pd", "4g", 0.3804, 0.8804, 0]], "relaxed_in": "r²SCAN", "starting_structure": "a calculated one from the Alexandria database"}, "values": {"plasma_frequency_eV": 1.92, "rms_fermi_velocity_1e5_m_per_s": 4.25, "resistivity_times_mean_free_path_1e-16_ohm_m2": 59.2, "lowest_plasma_frequency_eV": 1.67, "highest_plasma_frequency_eV": 2.35, "resistivity_times_mean_free_path_along_best_axis_1e-16_ohm_m2": 42.4, "resistivity_times_mean_free_path_along_worst_axis_1e-16_ohm_m2": 73.7}, "ground_state": {"method": "r²SCAN", "program": "dft", "energy_above_hull_meV_per_atom": 61, "magnetic_order": "none"}, "notes_on_the_results": {"notes": ["The plasma frequency is 1.67 eV in the ab plane and 2.35 along c, with a root mean square of 1.92. On their own k-mesh, these sums have 0.25 states per eV and atom at the Fermi level.", "The resistivity times λ is 73.7 × 10⁻¹⁶ Ω m² in the ab plane and 42.4 along c, with a harmonic mean of 59.2."]}, "run_times": {"this_property": ["r²SCAN single point with band energies (10 atoms, 160 k-points, bands at 36 k-points): 34 s on 4 vCPUs (Intel Xeon).", "r²SCAN single point with band energies, 6 runs (10 atoms, 160 k-points): from 7 s (bands at 80 k-points) to 41 s (bands at 441 k-points) on 16 vCPUs, summing to 1.8 min.", "BoltzTraP2, band interpolation and Boltzmann transport, 4 runs (10 atoms, 5 bands): from 2 s (36 irreducible k-points) to 4 s (441 irreducible k-points) on 4 vCPUs (AMD EPYC), summing to 10 s.", "Together these used 31 vCPU-minutes."]}}